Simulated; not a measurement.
{"material": "amorphous Si₆₀C₄₀ at 2.569 g/cm³", "family": "covalent amorphous films", "design": {"base": "Si", "second": "C", "second_percent": 40, "third": null, "third_percent": 0, "fourth": null, "fourth_percent": 0, "packing": 102}, "nominal_atomic_percent": {"C": 40.0, "Si": 60.0}, "method": "One cell of this glass, which learned potentials quenched from the melt and DFT then relaxed. One cell's values scatter about the glass's. Springs hindered gas molecules from forming while it was hot, and where there is Si they also hinder any O from bonding to C or H. The density is an input. So fast a quench leaves far more dangling bonds than a real film has, and the composition may really crystallise or unmix. VASP then calculated the cells in r²SCAN+rVV10 at one k-point, without spin. A cell counts as relaxed if no force is over 0.15 eV/Å. A learned potential proposes how the ions follow a strain or a field, and directions in which it slides are pinned. That can leave one cell's modulus a fifth too high. The moduli are Voigt's averages, an upper bound. Neighbours are counted within 0.4 Å of the sum of their covalent radii but not across four-membered rings, and their means are over the atoms other than hydrogen. The mean bond length averages each kind of bond's median, and leaves out bonds to hydrogen. The formation energy is from the elements' crystals and molecules, whose runs had their own cutoff and k-meshes, with no correction. The electrons' responses are plain r²SCAN's. The spectrum is of independent electrons on a finer mesh, with the empty bands raised by HSE06's shift. The index is at 633 nm, from ε∞ in a finite field, with that spectrum's dispersion. A defect's absorption can pull a cell's index below √ε∞.", "check_against_measurements": {"summary": "Against measurements on deposited films, at their measured densities, this method's mean error, and its root-mean-square error in a change, were: Young's modulus 15% high and 31% (9 cases, and 4 with no value); index 31% high and 76% (10 cases, and 7 with no value); dielectric constant κ 4% low and 23% (13 cases, and 1 with no value). Over amorphous materials of all sorts, they were 1% high and 2% for 50 bond lengths, and 1% high and 13% for 53 coordination numbers. The index did no better than predicting no change. No formation energy or thermal conductivity was compared.", "properties": {"Young's modulus": {"bar": "missed, with an error in a change of 31%, against a bar of 22% and 143% for predicting no change", "least_change_taken_as_resolved": "37%"}, "dielectric constant κ": {"bar": "missed, with an error in a change of 23%, against a bar of 15% and 40% for predicting no change", "least_change_taken_as_resolved": "27%"}, "mean bond length": {"bar": "missed, with an error in a change of 2.7% among films, against a bar of 2% and 22% for predicting no change", "least_change_taken_as_resolved": "4%"}, "mean coordination number": {"bar": "missed, with an error in a change of 13% (15% among films), against a bar of 10% and 69% for predicting no change", "least_change_taken_as_resolved": "17%"}}, "failed": {"refractive index": "an error in a change of 76%, against a bar of 3.5% and 18% for predicting no change"}}, "atoms_in_the_cell": {"C": 40, "Si": 60}, "density_g_per_cm3": 2.569, "youngs_modulus_gpa": 201.136, "mean_coordination": 3.86, "mean_bond_length_angstrom": 2.016, "formation_energy_ev_per_atom": 0.238, "pressure_gpa": -7.013, "bulk_modulus_gpa": 101.188, "shear_modulus_gpa": 86.05, "hse06_gap_between_levels_at_gamma_ev": 0.24, "failures": ["It gave no response to a field. Its gap in r²SCAN is under 0.25 eV, which is too narrow for a finite field."], "structure_from_the_learned_potential": {"cubic_cell_side_angstrom": 11.186, "positions_angstrom": {"C": [[10.511, 10.002, 3.241], [4.486, 5.356, 4.899], [1.32, 7.089, 9.623], [4.663, 10.703, 2.889], [0.299, 8.802, 6.175], [2.587, 9.52, 8.237], [10.128, 0.908, 5.529], [8.753, 9.298, 6.148], [5.692, 0.922, 0.345], [4.532, 0.904, 5.75], [8.089, 10.739, 9.983], [8.846, 0.818, 1.553], [9.83, 6.861, 8.022], [10.295, 1.535, 8.623], [6.961, 6.52, 6.714], [3.274, 5.17, 2.442], [1.586, 5.582, 6.121], [3.255, 9.282, 5.533], [1.834, 0.674, 6.98], [10.402, 7.04, 4.302], [4.514, 0.525, 8.895], [10.746, 9.397, 9.122], [5.245, 2.68, 3.136], [2.49, 2.908, 4.502], [2.906, 1.539, 1.493], [7.504, 0.945, 7.233], [8.596, 3.996, 8.019], [0.406, 4.483, 9.179], [1.796, 0.695, 10.241], [7.197, 0.49, 4.345], [0.334, 3.194, 6.735], [5.889, 9.446, 7.437], [6.492, 8.614, 4.371], [0.059, 2.112, 2.698], [7.354, 9.837, 1.681], [4.001, 6.799, 7.73], [5.907, 3.152, 9.257], [3.335, 3.677, 7.272], [6.201, 3.411, 6.115], [1.803, 0.135, 3.876]], "Si": [[3.04, 2.03, 6.149], [10.181, 2.027, 1.065], [2.74, 2.246, 10.935], [5.821, 1.896, 4.827], [9.178, 6.132, 0.189], [8.442, 1.026, 8.861], [2.254, 11.054, 0.777], [2.307, 5.68, 1.088], [7.394, 0.16, 0.511], [5.018, 10.612, 10.436], [1.515, 4.318, 7.616], [3.418, 5.476, 6.396], [9.301, 10.151, 1.745], [8.51, 5.832, 7.525], [2.526, 7.771, 0.026], [10.111, 8.643, 7.507], [10.693, 3.791, 3.508], [5.741, 6.147, 8.167], [3.627, 10.821, 4.528], [4.034, 8.696, 7.275], [1.256, 9.858, 2.798], [0.744, 7.104, 5.335], [6.287, 5.181, 5.43], [10.385, 3.396, 8.251], [7.678, 3.191, 9.541], [8.5, 3.841, 0.481], [7.461, 5.412, 3.437], [3.004, 6.349, 9.382], [11.099, 0.95, 10.237], [6.178, 7.333, 3.136], [10.116, 8.81, 4.773], [6.292, 8.374, 1.079], [4.072, 9.515, 1.268], [5.61, 0.192, 7.31], [7.044, 7.243, 10.268], [8.133, 1.579, 3.132], [6.752, 9.432, 9.296], [9.83, 10.128, 10.491], [4.699, 1.206, 1.981], [6.453, 10.184, 3.406], [9.318, 2.56, 4.909], [1.284, 8.848, 9.33], [2.499, 8.188, 4.16], [5.177, 3.796, 7.748], [8.428, 0.001, 5.841], [1.89, 1.812, 3.041], [2.686, 0.163, 8.637], [1.049, 4.002, 5.172], [6.909, 3.42, 2.403], [4.004, 6.52, 3.472], [3.867, 3.943, 3.685], [7.814, 2.805, 6.695], [1.776, 9.918, 6.546], [11.068, 0.509, 3.96], [10.867, 6.226, 9.445], [1.862, 4.356, 10.377], [4.923, 1.947, 10.105], [7.023, 8.448, 6.113], [0.096, 1.371, 6.969], [9.716, 5.948, 3.019]]}}, "structure_relaxed_by_dft": {"cubic_cell_side_angstrom": 11.186, "positions_angstrom": {"C": [[10.51, 10.006, 3.23], [4.491, 5.345, 4.905], [1.306, 7.089, 9.636], [4.689, 10.724, 2.921], [0.3, 8.801, 6.147], [2.584, 9.509, 8.2], [10.144, 0.91, 5.534], [8.76, 9.305, 6.145], [5.685, 0.919, 0.364], [4.534, 0.906, 5.764], [8.079, 10.745, 9.981], [8.847, 0.839, 1.544], [9.827, 6.875, 8.014], [10.29, 1.539, 8.628], [6.968, 6.512, 6.71], [3.272, 5.183, 2.449], [1.583, 5.585, 6.121], [3.263, 9.259, 5.508], [1.845, 0.683, 6.973], [10.411, 7.053, 4.266], [4.519, 0.506, 8.909], [10.735, 9.414, 9.087], [5.236, 2.686, 3.142], [2.489, 2.899, 4.501], [2.901, 1.513, 1.496], [7.508, 0.948, 7.231], [8.597, 3.997, 8.014], [0.393, 4.485, 9.179], [1.797, 0.664, 10.244], [7.212, 0.505, 4.364], [0.327, 3.2, 6.725], [5.884, 9.443, 7.438], [6.489, 8.634, 4.383], [0.065, 2.109, 2.691], [7.356, 9.851, 1.695], [3.996, 6.78, 7.742], [5.916, 3.123, 9.264], [3.328, 3.675, 7.279], [6.212, 3.403, 6.107], [1.807, 0.121, 3.878]], "Si": [[3.041, 2.035, 6.146], [10.202, 2.026, 1.057], [2.707, 2.238, 10.942], [5.824, 1.889, 4.829], [9.185, 6.127, 0.183], [8.446, 1.008, 8.847], [2.274, 10.99, 0.768], [2.281, 5.691, 1.097], [7.396, 0.181, 0.514], [4.995, 10.586, 10.495], [1.495, 4.323, 7.615], [3.415, 5.463, 6.396], [9.277, 10.174, 1.768], [8.509, 5.833, 7.526], [2.478, 7.779, 0.031], [10.102, 8.66, 7.473], [10.707, 3.806, 3.494], [5.745, 6.146, 8.16], [3.637, 10.836, 4.537], [4.033, 8.677, 7.261], [1.259, 9.865, 2.758], [0.741, 7.091, 5.335], [6.296, 5.176, 5.426], [10.385, 3.396, 8.236], [7.69, 3.219, 9.539], [8.487, 3.826, 0.501], [7.476, 5.424, 3.455], [2.999, 6.367, 9.401], [11.106, 0.949, 10.234], [6.166, 7.342, 3.154], [10.123, 8.839, 4.758], [6.269, 8.39, 1.095], [4.079, 9.521, 1.449], [5.616, 0.187, 7.308], [7.035, 7.256, 10.276], [8.164, 1.593, 3.148], [6.73, 9.44, 9.3], [9.818, 10.106, 10.487], [4.697, 1.209, 1.998], [6.465, 10.218, 3.423], [9.356, 2.552, 4.886], [1.262, 8.832, 9.25], [2.501, 8.204, 4.107], [5.178, 3.784, 7.737], [8.438, 0.007, 5.844], [1.891, 1.804, 3.035], [2.684, 0.151, 8.626], [1.052, 3.997, 5.159], [6.913, 3.417, 2.423], [3.987, 6.514, 3.501], [3.864, 3.928, 3.691], [7.838, 2.809, 6.669], [1.782, 9.931, 6.514], [11.076, 0.504, 3.963], [10.864, 6.223, 9.436], [1.854, 4.379, 10.384], [4.917, 1.923, 10.127], [7.024, 8.456, 6.134], [0.103, 1.373, 6.971], [9.721, 5.951, 2.966]]}}, "run_times": ["melt and quenches on learned NEPs in LAMMPS, and an anneal on PET-MAD-S 1.6, 6 runs (100 atoms): 2,850 to 3,873 s each on 4 vCPUs (AMD EPYC, Intel Xeon).", "r²SCAN+rVV10 relaxation in VASP, 6 runs (100 atoms): 194 to 805 s each on 16 vCPUs (AMD EPYC, Intel Xeon).", "r²SCAN response to a field in VASP, 3 runs (100 atoms): 618 to 1,530 s each on 16 vCPUs (AMD EPYC, Intel Xeon).", "r²SCAN+rVV10 force constants in VASP, 3 runs (100 atoms): 358 to 576 s each on 16 vCPUs (AMD EPYC, Intel Xeon).", "r²SCAN+rVV10 elastic constants in VASP, 6 runs (100 atoms): 409 to 1,046 s each on 16 vCPUs (AMD EPYC, Intel Xeon).", "HSE06 levels in VASP, 4 runs (100 atoms): 73 to 770 s each on 16 vCPUs (AMD EPYC, Intel Xeon).", "r²SCAN optical spectrum in VASP, 4 runs (100 atoms): 283 to 611 s each on 16 vCPUs (AMD EPYC, Intel Xeon).", "r²SCAN response to a field in VASP, with no result: 75 s on 16 vCPUs (AMD EPYC)."]}